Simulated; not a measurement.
{"material": "amorphous Hf₈₆Zr₁₄ oxynitride with 20% N", "family": "amorphous high-κ oxides", "design": {"base": "Hf", "second": "Zr", "second_percent": 14, "third": null, "third_percent": 0, "fourth": null, "fourth_percent": 0, "nitrogen": 20}, "nominal_atomic_percent": {"Hf": 30.52, "N": 12.9, "O": 51.61, "Zr": 4.97}, "method": "One cell of this glass, which learned potentials quenched from the melt and DFT then relaxed. One cell's values scatter about the glass's. Springs kept the hot anions from pairing. So fast a quench leaves more disorder than a real glass has, and the composition may really crystallise or unmix. VASP then calculated the cells in r²SCAN+rVV10 at one k-point, without spin. A cell counts as relaxed if no force is over 0.15 eV/Å. A learned potential proposes how the ions follow a strain or a field, and directions in which it slides are pinned. That can leave one cell's modulus a fifth too high. The moduli are Voigt's averages, an upper bound. Neighbours are counted within 1.32 times the cation's usual distance to its three nearest anions, and their means are over the cations. The mean bond length averages each kind of bond's median. The formation energy is from the elements' crystals and molecules, whose runs had their own cutoff and k-meshes, with no correction. The electrons' responses are plain r²SCAN's. The spectrum is of independent electrons on a finer mesh, with the empty bands raised by HSE06's shift. Tauc's line is fitted where α is 30,000 to 200,000 per cm, and no gap is given where it ends well below the cells' lowest transitions. The index is at 633 nm, from ε∞ in a finite field, with that spectrum's dispersion.", "check_against_measurements": {"summary": "Against measurements on dense films and bulk glasses of oxides and oxynitrides, this method's mean error, and its root-mean-square error in a change, were: density 1% low and 5% (45 cases); Young's modulus 18% low and 21% (29 cases); index 1% high and 3% (34 cases); dielectric constant κ 3% low and 37% (76 cases); Tauc gap 13% low and 23% (31 cases, and 1 with no value). Over amorphous materials of all sorts, they were 1% high and 2% for 50 bond lengths, and 1% high and 13% for 53 coordination numbers. No formation energy or thermal conductivity was compared.", "properties": {"density": {"bar": "met", "least_change_taken_as_resolved": "12%"}, "Young's modulus": {"bar": "missed, with an error in a change of 21% (23% among films), against a bar of 11% and 64% for predicting no change", "least_change_taken_as_resolved": "26%"}, "refractive index": {"bar": "missed, with an error in a change of 4.1% among films, against a bar of 3.5% and 19% for predicting no change", "least_change_taken_as_resolved": "7%"}, "dielectric constant κ": {"bar": "missed, with an error in a change of 37% (45% among films), against a bar of 15% and 90% for predicting no change", "least_change_taken_as_resolved": "57%"}, "Tauc gap": {"bar": "missed, with an error in a change of 23%, against a bar of 9% and 39% for predicting no change", "least_change_taken_as_resolved": "26%"}, "mean bond length": {"bar": "missed, with an error in a change of 2.7% among films, against a bar of 2% and 22% for predicting no change", "least_change_taken_as_resolved": "4%"}, "mean coordination number": {"bar": "missed, with an error in a change of 13% (15% among films), against a bar of 10% and 69% for predicting no change", "least_change_taken_as_resolved": "17%"}}}, "atoms_in_the_cell": {"Hf": 32, "N": 14, "O": 53, "Zr": 5}, "density_g_per_cm3": 9.005, "youngs_modulus_gpa": 145.969, "mean_coordination": 6.027, "mean_bond_length_angstrom": 2.12, "formation_energy_ev_per_atom": -3.246, "bulk_modulus_gpa": 149.278, "shear_modulus_gpa": 54.587, "failures": [], "structure_from_the_learned_potential": {"cubic_cell_side_angstrom": 10.995, "positions_angstrom": {"Hf": [[8.064, 7.924, 4.98], [3.196, 10.404, 2.897], [8.04, 2.21, 8.516], [0.111, 0.812, 7.95], [3.791, 5.224, 0.665], [9.196, 0.331, 5.575], [8.054, 7.349, 9.809], [2.456, 10.7, 10.022], [5.636, 10.808, 9.131], [0.842, 4.074, 6.178], [8.831, 7.79, 1.964], [5.987, 10.495, 5.872], [10.669, 9.226, 10.872], [5.587, 2.817, 6.168], [0.004, 1.869, 10.799], [8.424, 5.393, 7.144], [2.81, 7.444, 9.502], [3.051, 2.364, 8.177], [0.399, 9.293, 4.314], [7.678, 10.694, 0.525], [8.702, 4.106, 0.643], [0.873, 3.779, 2.238], [5.471, 7.779, 7.777], [6.191, 5.437, 2.898], [2.716, 1.825, 4.89], [1.742, 7.524, 1.737], [8.799, 4.062, 4.367], [2.9, 9.616, 6.484], [5.855, 4.615, 9.045], [10.715, 8.294, 7.444], [6.643, 2.032, 3.127], [5.072, 8.014, 4.036]], "N": [[4.801, 9.25, 2.352], [9.613, 10.094, 1.365], [9.775, 8.163, 3.801], [6.09, 8.163, 5.903], [9.888, 4.261, 6.064], [4.096, 1.13, 9.554], [7.804, 10.036, 5.19], [7.114, 3.717, 7.418], [1.5, 9.291, 2.635], [7.584, 8.597, 0.472], [7.036, 7.402, 3.156], [10.413, 10.234, 6.851], [6.914, 6.3, 8.395], [0.18, 10.984, 9.923]], "O": [[2.075, 10.813, 4.903], [7.484, 3.672, 10.079], [4.347, 4.587, 2.515], [8.525, 6.117, 0.539], [3.156, 7.362, 3.587], [5.624, 2.01, 1.482], [3.48, 7.348, 0.687], [1.246, 8.461, 6.008], [9.068, 1.958, 0.738], [1.799, 5.64, 5.596], [2.878, 0.208, 0.913], [1.787, 5.575, 2.446], [5.669, 6.176, 1.039], [9.646, 8.495, 9.295], [3.865, 3.531, 5.177], [10.571, 0.131, 4.133], [6.644, 8.842, 9.023], [7.539, 0.603, 9.691], [4.63, 3.804, 10.545], [6.615, 3.626, 4.51], [0.943, 7.078, 8.615], [9.178, 7.373, 6.71], [1.352, 2.053, 6.703], [2.513, 3.425, 1.032], [10.815, 4.049, 0.219], [7.589, 0.42, 2.396], [1.495, 4.176, 8.141], [5.07, 5.99, 4.513], [1.376, 3.303, 4.203], [0.422, 1.789, 1.837], [10.774, 7.486, 1.056], [4.507, 3.691, 7.812], [4.269, 9.793, 4.859], [1.65, 8.815, 10.713], [1.984, 5.804, 10.605], [3.379, 7.861, 7.528], [3.886, 1.391, 6.563], [4.806, 9.926, 7.468], [6.49, 1.012, 7.369], [4.475, 6.273, 9.378], [5.733, 10.475, 0.162], [9.531, 5.683, 8.924], [9.969, 4.334, 2.74], [9.302, 1.616, 7.059], [5.789, 1.21, 4.741], [3.419, 1.409, 3.108], [3.992, 9.21, 9.85], [7.484, 3.93, 2.258], [7.927, 5.75, 5.12], [2.022, 10.694, 7.944], [8.699, 1.983, 4.091], [1.711, 1.95, 9.678], [10.028, 2.443, 9.144]], "Zr": [[3.92, 2.004, 0.607], [0.438, 5.194, 9.464], [5.329, 8.452, 0.659], [3.152, 5.368, 4.178], [9.687, 0.826, 2.463]]}}, "structure_relaxed_by_dft": {"cubic_cell_side_angstrom": 10.997, "positions_angstrom": {"Hf": [[8.057, 7.953, 4.994], [3.184, 10.435, 2.891], [8.044, 2.218, 8.537], [0.123, 0.848, 7.978], [3.749, 5.194, 0.74], [9.194, 0.338, 5.611], [8.066, 7.354, 9.792], [2.478, 10.683, 10.023], [5.652, 10.799, 9.123], [0.838, 4.062, 6.156], [8.831, 7.809, 1.961], [5.96, 10.518, 5.873], [10.698, 9.225, 10.885], [5.596, 2.818, 6.19], [0.04, 1.872, 10.817], [8.411, 5.407, 7.12], [2.817, 7.412, 9.486], [3.059, 2.342, 8.157], [0.402, 9.315, 4.32], [7.658, 10.708, 0.53], [8.713, 4.101, 0.67], [0.87, 3.78, 2.223], [5.464, 7.781, 7.786], [6.193, 5.418, 2.955], [2.732, 1.834, 4.881], [1.774, 7.56, 1.739], [8.798, 4.062, 4.353], [2.897, 9.637, 6.486], [5.855, 4.612, 9.067], [10.71, 8.305, 7.449], [6.648, 2.034, 3.134], [5.054, 8.014, 4.032]], "N": [[4.745, 9.244, 2.332], [9.573, 10.05, 1.372], [9.764, 8.2, 3.819], [6.063, 8.192, 5.896], [9.877, 4.247, 6.061], [4.099, 1.123, 9.559], [7.786, 10.056, 5.218], [7.105, 3.726, 7.436], [1.474, 9.333, 2.617], [7.551, 8.578, 0.46], [7.023, 7.418, 3.168], [10.423, 10.253, 6.881], [6.918, 6.301, 8.396], [0.2, 10.976, 9.953]], "O": [[2.073, 10.838, 4.875], [7.496, 3.679, 10.095], [4.368, 4.502, 2.567], [8.536, 6.116, 0.522], [3.12, 7.344, 3.565], [5.717, 1.988, 1.427], [3.475, 7.31, 0.645], [1.241, 8.485, 6.014], [9.082, 1.956, 0.753], [1.754, 5.653, 5.553], [2.865, 0.229, 0.91], [1.878, 5.543, 2.343], [5.625, 6.152, 1.104], [9.671, 8.503, 9.31], [3.844, 3.546, 5.241], [10.559, 0.145, 4.156], [6.673, 8.863, 8.984], [7.541, 0.603, 9.692], [4.625, 3.822, 10.575], [6.605, 3.633, 4.53], [0.935, 7.099, 8.624], [9.162, 7.39, 6.709], [1.363, 2.05, 6.685], [2.497, 3.365, 1.022], [10.825, 4.048, 0.222], [7.591, 0.41, 2.412], [1.48, 4.182, 8.108], [5.041, 6.001, 4.535], [1.398, 3.314, 4.182], [0.409, 1.792, 1.862], [10.792, 7.48, 1.086], [4.517, 3.667, 7.839], [4.258, 9.811, 4.836], [1.678, 8.8, 10.725], [2.023, 5.739, 10.535], [3.365, 7.887, 7.528], [3.898, 1.357, 6.552], [4.792, 9.937, 7.468], [6.486, 1.031, 7.378], [4.506, 6.29, 9.324], [5.724, 10.466, 0.148], [9.529, 5.709, 8.891], [9.973, 4.36, 2.725], [9.312, 1.637, 7.086], [5.791, 1.229, 4.748], [3.491, 1.442, 3.107], [4.012, 9.19, 9.84], [7.5, 3.934, 2.294], [7.92, 5.746, 5.099], [2.03, 10.702, 7.952], [8.688, 1.986, 4.089], [1.684, 1.924, 9.604], [10.029, 2.436, 9.178]], "Zr": [[3.974, 1.996, 0.616], [0.428, 5.187, 9.443], [5.314, 8.436, 0.648], [3.142, 5.348, 4.173], [9.686, 0.792, 2.471]]}}, "run_times": ["melt and quench on the learned potential PET-MAD-S 1.6 (with VASP's single points, to correct its pressure), 6 runs (96 to 104 atoms): 6,349 to 11,023 s each on 4 vCPUs (AMD EPYC).", "r²SCAN+rVV10 relaxation in VASP, 6 runs (96 to 104 atoms): 340 to 1,655 s each on 16 vCPUs (AMD EPYC, Intel Xeon).", "r²SCAN response to a field in VASP, 4 runs (96 to 104 atoms): 1,738 to 2,357 s each on 16 vCPUs (AMD EPYC).", "r²SCAN+rVV10 force constants in VASP, 4 runs (96 to 104 atoms): 607 to 837 s each on 16 vCPUs (AMD EPYC).", "r²SCAN+rVV10 elastic constants in VASP, 6 runs (96 to 104 atoms): 783 to 1,286 s each on 16 vCPUs (AMD EPYC, Intel Xeon).", "HSE06 levels in VASP, 4 runs (96 to 104 atoms): 157 to 359 s each on 16 vCPUs (AMD EPYC, Intel Xeon).", "r²SCAN optical spectrum in VASP, 4 runs (96 to 104 atoms): 561 to 1,000 s each on 16 vCPUs (AMD EPYC, Intel Xeon)."]}